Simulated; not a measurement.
{"formula": "PuCl3", "space_group": "P6_3/m", "property": "surface energy and band edges", "of": {"face": "(1 1 -2 0)", "termination": "Cl, with Cl at 0.80 Å beneath it as cut"}, "method": {"name": "r²SCAN on a slab", "program": "dft"}, "notes": ["The cut isn't flat, but goes round some atoms.", "The cut breaks 7.3 Pu–Cl (2.92 to 2.93 Å) bonds per nm², for the two new faces together.", "The slab is bare and stoichiometric. A learned potential (PET-OMat) chose its cut and starting positions, from which r²SCAN relaxed it, with its middle held.", "The values leave out spin–orbit coupling.", "The remaining notes are on the crystal's structure and ground state.", "A partly filled 5f shell has several states in r²SCAN, and a calculation can end in one that is up to 0.1 eV per atom above the lowest, with another gap and another ranking of the magnetic orders.", "r²SCAN puts the filled 5f levels of plutonium too high and the empty ones too low, so the real gap may be much wider than r²SCAN's, as it was by 1.5 to 2 eV in our tests of three dioxides.", "With spin–orbit coupling a gap in r²SCAN is usually too narrow, so it needn't be nearer the real one than the gap without.", "r²SCAN can choose the wrong magnetic order, or give one to a crystal that really has none."], "caution": "Some of these results are doubtful; see the notes after them.", "values": {"surface_energy_J_per_m2": null, "ionisation_energy_eV": null, "electron_affinity_eV": null}, "structure": {"cell": {"a": 7.412, "c": 4.284}, "sites": [["Pu", "2c", "1/3", "2/3", 0.25], ["Cl", "6h", 0.3895, 0.0853, 0.25]], "relaxed_in": "r²SCAN", "starting_structure": "a measured one from the Crystallography Open Database", "slab": {"atoms": 40, "thickness_A": 18.7, "surface_cell": {"a": 4.28, "b": 12.75, "gamma": 90.0}}}, "ground_state": {"method": "r²SCAN", "program": "dft", "energy_above_hull_meV_per_atom": 0, "magnetic_order": "ferromagnetic", "kind_of_order_is_decided_in_this_method": false}, "notes_on_the_results": {"notes": ["The slab, or the cell that it's set against, may not have kept the crystal's state of spins and orbitals. So its figures are unreliable, and none is given as a value.", "The remaining notes are on the crystal's structure and ground state.", "The ground state's moments on plutonium are the spins alone, without the orbital moments that spin–orbit coupling brings. The real moments on plutonium, and their order, may be quite different, or they may vanish.", "A distortion to a lower symmetry strains the crystal by up to 0.7% and shifts atoms by up to 0.04 Å, which is averaged out in the structure that is given."], "on_the_method": {"known_error": "None applies, since it gives no value."}}, "run_times": {"this_property": ["The learned potential PET-OMat, first guess at the structure, which DFT may not use (8 atoms): 11 s on 4 vCPUs (AMD EPYC).", "The learned potential PET-OMat, screening and relaxations of candidate slabs, 3 runs (at most 96 atoms): from 65 s (1 face) to 5.5 min (14 faces) on 16 vCPUs (AMD EPYC), summing to 8.0 min.", "r²SCAN relaxation in a fixed cell, 6 runs (spin-polarised, cell with vacuum): from 2.5 min (16 atoms, 18 k-points, 4 steps) to 23 min (24 atoms, 12 k-points, 4 steps) on 16 vCPUs, summing to 52 min.", "r²SCAN relaxation in a fixed cell, 2 runs (40 atoms, 12 k-points, spin-polarised, cell with vacuum, 4 steps): 82 min to 2.5 h each on 32 vCPUs (Intel Xeon).", "r²SCAN single point, 9 runs (spin-polarised): from 22 s (8 atoms, 210 k-points) to 13 min (40 atoms, 14 k-points, cell with vacuum) on 16 vCPUs (AMD EPYC), summing to 37 min.", "r²SCAN single point, 2 runs (spin-polarised): 82 s (8 atoms, 168 k-points) and 8.8 min (16 atoms, 12 k-points, cell with vacuum) on 4 vCPUs (AMD EPYC).", "r²SCAN single point, 2 runs (40 atoms, 21 k-points, spin-polarised, cell with vacuum): 43 min to 1.8 h each on 32 vCPUs (Intel Xeon).", "r²SCAN single point with band energies, 2 runs (spin-polarised, cell with vacuum): 3.4 min (24 atoms, 28 k-points, bands at 26 k-points) and 6.3 min (40 atoms, 21 k-points, bands at 21 k-points) on 16 vCPUs (AMD EPYC).", "r²SCAN single point with band energies, 2 runs (8 atoms, bands at 1 k-point, spin-polarised): 49 s (45 k-points) and 89 s (96 k-points) on 4 vCPUs (Intel Xeon).", "r²SCAN single point with band energies (40 atoms, 21 k-points, bands at 21 k-points, spin-polarised, cell with vacuum): 19 min on 32 vCPUs (AMD EPYC).", "HSE06 single point with band energies, 2 runs (8 atoms, 45 k-points, bands at 6 k-points, spin-polarised): 1.8 to 2.1 min each on 16 vCPUs.", "PBEsol+U single point, 2 runs (8 atoms, 12 k-points, spin-polarised): 8 to 14 s each on 4 vCPUs (AMD EPYC).", "PBEsol+U search for the lowest filling of the orbitals (8 atoms, 12 k-points, spin-polarised, light settings): 36 s on 4 vCPUs (AMD EPYC).", "HSE06 single point, with its SCF unconverged, 3 runs (spin-polarised, cell with vacuum): from 94 s (16 atoms, 12 k-points) to 7.3 min (24 atoms, 8 k-points) on 16 vCPUs (AMD EPYC), summing to 12 min.", "HSE06 single point (16 atoms, 12 k-points, spin-polarised, cell with vacuum): 46 min on 16 vCPUs (AMD EPYC).", "r²SCAN relaxation in a fixed cell, with its SCF unconverged, 3 runs (12 k-points, spin-polarised, cell with vacuum): from 9.6 min (24 atoms, 3 steps) to 15 min (40 atoms) on 16 vCPUs (AMD EPYC), summing to 37 min.", "r²SCAN single point, with its SCF unconverged, 2 runs (40 atoms, 21 k-points, spin-polarised, cell with vacuum): 12 min to 2.3 h each on 16 vCPUs.", "r²SCAN single point with band energies, with its SCF unconverged (40 atoms, 21 k-points, bands at 21 k-points, spin-polarised, cell with vacuum): 11 min on 16 vCPUs (Intel Xeon).", "Together these used 310 vCPU-hours.", "These runs were for 5 cuts of its faces together."]}}